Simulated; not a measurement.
{"formula": "HgCd2S3", "space_group": "Cc", "property": "point defect", "of": {"defect": "Hg on Cd's site", "site": ["Cd", "4a", 0.4985, 0.0829, 0.5002]}, "method": {"name": "DD-RSH-CAM supercell at one k-point, with the atoms held where r²SCAN+rVV10 left them after a search in PBEsol, and corrected for its size", "program": "VASP 6.6.1, with our DFT code for the band gap and the permittivities, and pydefect 0.10.1 for the correction", "known_error": "This sort of defect wasn't checked systematically, but donors' levels deeper than 0.1 eV were 0.4 eV from measured ones on average, and anion vacancies' 0.2 eV."}, "notes": ["Charges from +2 to −2 were calculated, in a supercell of 48 atoms whose images lie 11.0 Å apart. There, at one mean-value k-point, away from Γ, VASP relaxed 16 defect structures with PBEsol, and then, with r²SCAN+rVV10, the best at each charge that the defect held. A relaxation stops, often at its first step in the second functional, once it is predicted to gain under 4 meV more in the first or 8 meV in the second, and that gain is counted. One that runs out of steps may have up to 50 meV left. The size correction (after Kumagai and Oba) uses a static permittivity of 11.8 to 12.6 by axis. Of two sites it is on the one that is lowest at a charge of 0, by 0.00 eV in PBEsol. Its other charges were started only there, and on another site its levels may differ.", "An electron that might trap itself beside it wasn't sought. This Hg has no valence electron left to give once the defect's charge is 0, so at +2 the further holes are on the host's atoms, some of which may have formed a new bond. Only the nearest neighbours are listed, so longer bonds may be left out.", "The remaining notes are on the crystal's structure and ground state.", "Without spin–orbit coupling, a narrow gap in r²SCAN+rVV10 of a compound of Sb, Te, Hg or Tl can be too wide as well as too narrow."], "caution": "Some of these results are doubtful; see the notes after them.", "values": {"host_band_gap_eV": 1.93, "stable_charges": [2, 0], "transition_levels": [{"charges": "+2/0", "above_valence_band_eV": 0.12, "below_conduction_band_eV": 1.81}]}, "structure": {"cell": {"a": 7.182, "b": 12.436, "c": 7.188, "beta": 109.53}, "sites": [["Hg", "4a", 0, 0.0841, 0], ["Cd", "4a", 0.0001, 0.25, 0.5002], ["Cd", "4a", 0.4985, 0.0829, 0.5002], ["S", "4a", 0.3729, 0.4159, 0.123], ["S", "4a", 0.3739, 0.2483, 0.6266], ["S", "4a", 0.3774, 0.0837, 0.1266]], "relaxed_in": "r²SCAN+rVV10", "starting_structure": "a calculated one from the Alexandria database"}, "ground_state": {"method": "r²SCAN+rVV10", "program": "our DFT code", "energy_above_hull_meV_per_atom": 18, "magnetic_order": "none"}, "notes_on_the_results": {"notes": ["VASP then ran DD-RSH-CAM on two of the defect's structures and on the perfect cell, with the atoms held. Those are the states that were stable in r²SCAN or might become so, and the hybrid hasn't tested any other charge. The valence-band top is the perfect cell's highest level, moved by r²SCAN's step from its k-point to the true top, and the gap of 1.9 eV is DD-RSH-CAM's by our DFT code. These values leave out spin–orbit coupling, which hardly changes the ground state's gap. DD-RSH-CAM's share of exact exchange falls from 100% at short range to 15% at long range, which is the inverse of the crystal's electronic permittivity, and is half way between at 0.4 Å.", "As the Fermi level rises through the gap, the defect's charge goes from +2 to 0. (+2/0) lies 0.12 eV above the valence-band top and 1.81 eV below the conduction-band bottom. It takes more than one electron at once (negative U), and there the charge +1 lies at most 0.12 eV higher (as 0 with a free hole). No negative state was found to be stable in the gap.", "Counting from the valence-band top, the study from r²SCAN+rVV10's energies, in HSE06's gap of 1.5 eV, has no level in the gap.", "At a charge of 0, it has 4 S at 2.54 to 2.57 Å, where Cd had 4 S at 2.53 Å. At a charge of +2, it has 2 S at 2.37 Å, where Cd had 4 S at 2.53 Å (of which 2 S are now 2.90 to 2.95 Å away), and lies 1.1 Å off the site, and 2 S atoms have moved 1.0 to 1.1 Å off their sites.", "That near the valence-band top, and at so high a charge, (+2/0) may not lie in the gap at all, given the error of the correction for the cell's size."]}, "run_times": {"this_property": ["Our DFT code, r²SCAN DFPT permittivity and Born charges with their ground state (12 atoms, 84 k-points, 288-point k-mesh for the density and further k-points of its own for the field's response): 4.7 min on 16 vCPUs (AMD EPYC).", "Our DFT code, RPA@r²SCAN dielectric matrix at one q-point with its ground state (12 atoms, 3 k-points, 1,262 empty bands, 150 eV screening cutoff): 42 s on 16 vCPUs (AMD EPYC).", "Our DFT code, DD-RSH-CAM single point (12 atoms, 63 k-points): 5.0 min on 16 vCPUs (AMD EPYC).", "Our DFT code, r²SCAN single point, 2 runs (12 atoms): 10 s (32 k-points) and 32 s (135 k-points) on 4 vCPUs (AMD EPYC).", "Our DFT code, r²SCAN single point with band energies (12 atoms, 84 k-points, bands at 150 k-points): 22 s on 16 vCPUs (AMD EPYC).", "Our DFT code, r²SCAN single point with band energies, 2 runs (12 atoms): 18 s (4×4×4 k-mesh, bands at 4 k-points) and 33 s (84 k-points, bands at 5 k-points) on 4 vCPUs (AMD EPYC).", "Our DFT code, HSE06 single point (12 atoms, 63 k-points): 2.4 min on 16 vCPUs (AMD EPYC).", "Our DFT code, r²SCAN DFPT Γ-point phonons, permittivity and Born charges with their ground state (12 atoms, 84 k-points, 288-point k-mesh for the density and further k-points of its own for the field's response): 5.0 min on 16 vCPUs (AMD EPYC).", "pydefect, finite-size charge corrections, 15 runs: 2 to 3 s each on 4 vCPUs, summing to 36 s.", "Its runs, timed or not, include those on the perfect crystal, and the semilocal search for the defect's structures."]}}